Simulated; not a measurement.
{"property": "core-level binding energies and their shifts (XPS)", "surface": "amorphous Al₂O₃ with 7.2 OH per nm²", "species": "SF4 (sulfur tetrafluoride), after a reaction on the surface. It is split into F2OS (with O from the slab, with no bond to the surface), HF (with H from the slab, with no bond to the surface) and F (bonded to the surface's Al). Within the adsorbate 2 S–F bonds opened. Within the slab 1 Al–O and 1 O–H bonds opened.", "structure_from": "r²SCAN+rVV10 in our DFT code relaxed it, after a search with a learned potential. That search was for the whole adsorbate and met this product on the way, so other products may lie lower, and the barrier to it wasn't calculated. In that functional it lies at -2.91 eV from the clean slab and the free adsorbate.", "series": ["Core levels of the products of the adsorption of fluorinating gases on amorphous Al₂O₃ with 7.2 OH per nm², changing the gas", "Core levels of the products of the adsorption of the compounds MF4 on amorphous Al₂O₃ with 7.2 OH per nm², changing the central atom M", "Core levels of the products of the adsorption of SF4 on hydroxylated amorphous oxides, changing the oxide"], "slab": "The slab was cut from a glass that the learned potential PET-MAD-S 1.6 quenched from the melt, and that r²SCAN+rVV10 relaxed to zero stress. Its lower part is held, and carries three split water molecules. That potential placed the water, and annealed the slab, and r²SCAN+rVV10 then chose among several forms. Here its cell has 36 Al, 61 O, 14 H, S and 4 F in all, on 1.11 nm², which makes 0.90 of the added species per nm². This is one patch of 1.1 nm² of one glass, whose sites differ from each other and from other patches'. The clean face is metastable, as a rearranged form of a slab of 111 atoms lies about 1.0 eV lower in r²SCAN+rVV10.", "definition": "A binding energy is the energy that takes one electron out of that atom's core shell, with the other electrons relaxed and the nuclei held, as in the main line of an X-ray photoelectron spectrum (XPS). It counts from the clean face's vacuum level, with the substrate's own lines held where they are on the clean face, as spectra are aligned in practice. A measured spectrum counts from the sample's Fermi level, and so lies several eV lower, so it's the distances between the lines here, the substrate's included, that compare with one. A shift is this line less the other, so that a positive one is a higher binding energy. Its initial-state part is the change in the depth of the shell's Kohn–Sham level without a hole, and its final-state part is the rest, which is negative where the hole is better screened. Satellites, multiplets and vibrations are left out.", "method": "Plane-wave PAW DFT in VASP 6.6.1, in r²SCAN, HSE06 and PBEsol, all on that one structure, with a cutoff of 450 eV, real-space projectors, Gaussian smearing of 0.05 eV, the Γ point, and the Coulomb kernel cut off across the vacuum. The PAW files are Al_GW, O, H, S_GW and F. Each energy is the difference of two self-consistent total energies, with and without the hole (ΔSCF). The hole is spherical and has no spin, and the rest of the core is frozen. The runs have no spin. The electron leaves the slab. Our own classical correction turns the thin slab, with a hole in every cell, into a thick solid with one hole. It treats the hole as a charge in a layered dielectric (after Komsa and Pasquarello, Phys. Rev. Lett. 110, 095505, 2013), whose permittivity is the slab's own answer to a field in r²SCAN. With a hole the bands' fillings are held, with few or no empty bands, so VASP's warnings of too few bands and of their order are expected. The energy is minimised until a step gains under 3 meV, or for at most 16 steps (twice, if those still gain over 30), in PBEsol from the ground state's orbitals, and then in each other functional from the last one's. That aims at the state which grows out of the ground state, though where the hole pulls an empty level down, electrons can drift into it. Charges are Bader's, from critic2, and count the hole's own. They're only a rough guide to a shift, since a hole makes its atom's basin swell, and the border between two atoms of one element moves easily. So a species' gain of Bader electrons overstates what the hole draws from the slab, most of all where its atom is bonded to the surface. A bond here is a distance within about 0.4 Å of the sum of two covalent radii.", "scale": "The calculation gives only differences, so each functional is made to match one measured line of each element, which no shift depends on: S 2p3/2 at 170.2 eV in H2S gas (as given by Jolly, 1980); F 1s at 694.31 eV in HF gas (as given by Beach, 1985); Al 2p3/2 at 72.7 eV from the Fermi level in aluminium (as given by Preobrajenski et al., 2021), with HSE06 made to match r²SCAN on AlCl3 gas instead; O 1s at 539.9 eV in H2O gas (as given by Ozaki et al., 2016). ", "known_errors": "Our lab check was on OH, water and small molecules on oxides, half of them on TiO₂. r²SCAN missed 14 measured shifts between two lines of one element in one sample by 0.30 eV on average, or 11% of their mean size (HSE06 by 0.31 eV and PBEsol by 0.29 eV), and by 1.1 at most, and had the right sign in 14 of the 14 of 0.2 eV or more. It missed 4 distances between lines of unlike elements by 0.34 eV on average, or 0.16% (HSE06 by 0.26 eV and PBEsol by 0.53 eV), and by 0.5 at most. That met our own marks. It had no case like this one, with such a species on this sort of substrate, so these values' errors may be larger. The scale of Al is set in a metallic crystal, and carries over to other materials less well. On such scales r²SCAN's binding energies of gases were off from measurements by -0.1 to +0.1 eV for Sn, -1.2 to -0.3 eV for Ti, -1.1 to -0.3 eV for Cr, +0.3 to +0.4 eV for Fe and +0.2 to +0.9 eV for Co (at most 0.3%), and no other element was tested. A distance between such a line and another element's has that error too, and shifts between like compounds should be surer. On the molecules by which we chose the PAW files, r²SCAN's shifts differed on average from those of all-electron PySCF, whose whole core relaxes, by 0.29 eV for S (6%; 6 molecules; 0.05 eV in the final-state part alone), 0.03 eV for F (3%; 8 molecules; 0.01 eV in the final-state part alone), 0.15 eV for Al (6%; 6 molecules; 0.09 eV in the final-state part alone) and 0.03 eV for O (2%; 8 molecules; 0.05 eV in the final-state part alone). In tests on a few insulators and semiconductors, a line moved by 0.03 eV on average and 0.16 at most with the holes twice as far apart, at the same coverage (21 holes, in PBEsol); by 0.03 eV on average and 0.10 at most with a thicker slab (9 holes, in PBEsol); by 0.01 eV on average and 0.08 at most with a finer k-mesh (15 holes, in PBEsol); by 0.03 eV on average and 0.13 at most with a cutoff of 600 eV and exact projectors (9 holes, in r²SCAN). Between our thin slabs of one compound, the distance of the substrate's own lines from each other varies by up to about 0.4 eV (0.7 in SrTiO₃). No shift of a surface species from a free molecule was checked against measurements, and such a one also has the error of the face's vacuum level. The lines are for this coverage, and include the field of the species in the other cells. In three PBEsol tests outside metals, a quarter of the coverage moved a line by 0.14 to 0.37 eV, or 14 to 27% of the species' change to the vacuum level. A line also depends on its structure: bonds 0.02 Å shorter moved one molecule's Hf 4f by 0.22 eV.", "substrate": {"about": "Its own lines are of a hole on one atom near the clean slab's middle, which is only 5 Å under its outermost atoms, moved by their initial-state shifts to the mean of that element's atoms there.", "binding_energy_eV": {"Al 2p3/2": {"r²SCAN": 79.2, "HSE06": 79.16, "PBEsol": 78.93}, "O 1s": {"r²SCAN": 536.03, "HSE06": 535.99, "PBEsol": 536.04}}, "standard_deviation_of_those_atoms'_levels_in_r²SCAN_eV": {"Al": 0.38, "O": 0.44}, "electronic_permittivity_in_the_slab's_middle_in_r²SCAN": 2.8, "change_of_the_vacuum_level_from_the_clean_face's_in_r²SCAN_eV": 0.44}, "lines": [{"line": "S 2p3/2", "atom": "S1", "which_is": "S in F2S, bonded to 2 F, and to O of the surface", "atoms_like_it_with_itself": 1, "bond_lengths_ang": {"F": [1.6, 1.62], "surface O": [1.44]}, "height_over_the_clean_face's_outermost_heavy_atom_ang": 0.3, "doubt": "Its energy was slow to settle, probably as electrons drifted into a level that the hole pulls down. So every functional's value may include some or all of that transfer, and a measured line may be split, or lie higher. ", "binding_energy_eV": {"r²SCAN": 174.11, "HSE06": 174.49, "PBEsol": 173.68}, "shifts": [{"from": "free SF4's S bonded to 4 F", "eV": {"r²SCAN": -3.3, "HSE06": -3.26, "PBEsol": -3.37}, "initial-state_part_in_r²SCAN_eV": -2.08, "final-state_part_in_r²SCAN_eV": -1.22}], "in_r²SCAN": {"bader_charge_without_and_with_the_hole_e": [2.62, 2.28], "species'_gain_of_bader_electrons_with_the_hole": 0.63, "correction_for_the_hole's_images_already_included_eV": 2.96}}, {"line": "F 1s", "atom": "F2", "which_is": "F, bonded to Al of the surface", "atoms_like_it_with_itself": 1, "bond_lengths_ang": {"surface Al": [1.68]}, "height_over_the_clean_face's_outermost_heavy_atom_ang": -0.1, "binding_energy_eV": {"r²SCAN": 690.02, "HSE06": 689.97, "PBEsol": 689.96}, "shifts": [{"from": "free SF4's F bonded to S (the mean of 4 such atoms, at 693.94 eV in r²SCAN, which lie from 692.80 to 695.08)", "eV": {"r²SCAN": -3.92, "HSE06": -3.95, "PBEsol": -3.93}, "initial-state_part_in_r²SCAN_eV": -3.25, "final-state_part_in_r²SCAN_eV": -0.67}], "in_r²SCAN": {"bader_charge_without_and_with_the_hole_e": [-0.85, -0.01], "species'_gain_of_bader_electrons_with_the_hole": 0.14, "correction_for_the_hole's_images_already_included_eV": 2.91}}, {"line": "F 1s", "atom": "F3", "which_is": "F in F2S, bonded to S", "atoms_like_it_with_itself": 2, "bond_lengths_ang": {"S": [1.6]}, "height_over_the_clean_face's_outermost_heavy_atom_ang": 0.8, "binding_energy_eV": {"r²SCAN": 692.12, "HSE06": 692.11, "PBEsol": 691.97}, "shifts": [{"from": "free SF4's F bonded to S (the mean of 4 such atoms, at 693.94 eV in r²SCAN, which lie from 692.80 to 695.08)", "eV": {"r²SCAN": -1.82, "HSE06": -1.82, "PBEsol": -1.92}, "initial-state_part_in_r²SCAN_eV": -0.6, "final-state_part_in_r²SCAN_eV": -1.22}], "in_r²SCAN": {"bader_charge_without_and_with_the_hole_e": [-0.68, 0.04], "species'_gain_of_bader_electrons_with_the_hole": 0.22, "correction_for_the_hole's_images_already_included_eV": 3.03}}, {"line": "F 1s", "atom": "F4", "which_is": "F in HF (which has no bond to the surface), bonded to H", "atoms_like_it_with_itself": 1, "bond_lengths_ang": {"H": [0.97]}, "hydrogen_bonds": ["donated to O, 1.53 Å from the H"], "height_over_the_clean_face's_outermost_heavy_atom_ang": -0.1, "binding_energy_eV": {"r²SCAN": 690.7, "HSE06": 690.67, "PBEsol": 690.59}, "shifts": [{"from": "free SF4's F bonded to S (the mean of 4 such atoms, at 693.94 eV in r²SCAN, which lie from 692.80 to 695.08)", "eV": {"r²SCAN": -3.24, "HSE06": -3.26, "PBEsol": -3.3}, "initial-state_part_in_r²SCAN_eV": -2.88, "final-state_part_in_r²SCAN_eV": -0.36}], "in_r²SCAN": {"bader_charge_without_and_with_the_hole_e": [-0.81, -0.01], "species'_gain_of_bader_electrons_with_the_hole": 0.14, "correction_for_the_hole's_images_already_included_eV": 2.89}}, {"line": "Al 2p3/2", "atom": "Al5", "which_is": "surface Al bonded to 4 O, and to F of the species", "atoms_like_it_with_itself": 1, "bond_lengths_ang": {"O": [1.76, 1.84, 1.87, 2.17], "species F": [1.68]}, "height_over_the_clean_face's_outermost_heavy_atom_ang": -1.5, "binding_energy_eV": {"r²SCAN": 79.83, "HSE06": 79.83, "PBEsol": 79.55}, "shifts": [{"from": "the substrate's own line", "eV": {"r²SCAN": 0.63, "HSE06": 0.67, "PBEsol": 0.62}, "initial-state_part_in_r²SCAN_eV": 0.18, "final-state_part_in_r²SCAN_eV": 0.45}], "in_r²SCAN": {"bader_charge_without_and_with_the_hole_e": [2.51, 2.98], "correction_for_the_hole's_images_already_included_eV": 2.74}}, {"line": "O 1s", "atom": "O6", "which_is": "surface O bonded to S of the species", "atoms_like_it_with_itself": 1, "bond_lengths_ang": {"species S": [1.44]}, "height_over_the_clean_face's_outermost_heavy_atom_ang": -1.1, "binding_energy_eV": {"r²SCAN": 537.93, "HSE06": 537.93, "PBEsol": 537.85}, "shifts": [{"from": "the substrate's own line", "eV": {"r²SCAN": 1.89, "HSE06": 1.94, "PBEsol": 1.8}, "initial-state_part_in_r²SCAN_eV": 1.45, "final-state_part_in_r²SCAN_eV": 0.44}], "in_r²SCAN": {"bader_charge_without_and_with_the_hole_e": [-1.3, -0.74], "correction_for_the_hole's_images_already_included_eV": 2.92}}], "agreement_of_the_functionals": {"shifts_whose_sign_they_agree_on": 6, "shifts_whose_sign_they_disagree_on": 0, "their_mean_span": "0.08 eV, or 3% of the shifts' mean size"}, "clean_face's_top_atoms'_binding_energies_in_r²SCAN_eV": ["O bonded to H and 2 Al, 1.3 Å deep: 537.32", "O bonded to H and 2 Al, 2.4 Å deep: 537.54", "Al bonded to 5 O, 1.4 Å deep: 79.40", "Al bonded to 5 O, 3.2 Å deep: 79.84", "O bonded to H and Al, 0.0 Å deep: 536.31", "O bonded to H and Al, 0.5 Å deep: 537.19", "O bonded to H and 3 Al, 2.9 Å deep: 537.35", "Al bonded to 6 O, 2.8 Å deep: 79.67", "O bonded to 3 Al, 2.8 Å deep: 535.97", "O bonded to 3 Al, 2.8 Å deep: 536.76", "Al bonded to 4 O, 3.0 Å deep: 79.31", "O bonded to 2 Al, 2.5 Å deep: 535.84"], "structure": {"about": "In Å, with z along the outward normal. The atoms with lines are numbered, and the rest of the species and the slab's nearest atoms follow.", "cell_ang": [[10.363, 0.0, 0.0], [-0.074, 10.699, 0.0], [0.0, 0.0, 23.0]], "atoms": ["S1 0.00 0.00 0.00", "F2 -2.24 1.24 -0.35", "F3 1.36 -0.70 0.49", "F4 1.70 2.08 -0.43", "Al5 -3.17 1.21 -1.75", "O6 0.02 -0.17 -1.43", "H 1.34 2.28 -1.31", "F -0.92 -1.22 0.53", "O 0.81 2.47 -2.74", "O -3.61 2.85 -2.23", "O -2.88 -0.38 -2.64", "O -4.70 0.27 -1.24", "O -1.61 1.61 -3.20", "H -3.16 -2.34 -0.03", "H 1.90 8.86 -1.73", "H -0.72 1.94 -2.84", "H -5.43 0.52 -0.68", "Al 1.61 1.28 -3.76", "Al -4.16 -1.35 -1.92", "Al -2.60 3.07 -3.77", "Al 0.38 4.07 -3.26", "Al -1.47 -0.11 -3.83", "O 0.41 0.16 -4.30", "O 1.96 8.71 -2.69", "O 1.12 7.32 -0.90", "O 3.18 0.61 -3.09", "O -4.60 1.82 -4.38", "H -1.04 7.06 -1.50", "O -0.92 -1.78 -4.03", "O 1.60 5.28 -2.70", "O -6.21 3.42 -2.66", "O -3.70 -2.58 -0.78"]}, "run_times": ["the ground state of a slab in VASP, in PBEsol and then r²SCAN and then HSE06, with its answer to a field (116 atoms): 827 s on 16 vCPUs (AMD EPYC).", "a core hole of a slab in VASP, in PBEsol and then r²SCAN and then HSE06, 6 runs (116 atoms): 421 to 836 s each on 16 vCPUs (AMD EPYC, Intel Xeon)."]}